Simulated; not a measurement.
{"formula": "PbV(PO4)2", "space_group": "C2/m", "property": "relaxed structure and formation energy", "method": {"name": "r²SCAN+U (U = 1 eV on V)", "program": "dft", "known_error": "On oxides and halides with a U in our tests, it missed measured formation enthalpies by 0.03 eV per atom and volumes by 1% on average. Its competing phases and elements may have used any of our builds. Put on one zero, their energies agreed within 0.13 meV per atom in nine of ten, but about one magnetic run in fifty ended in another state."}, "notes": ["The values with spin–orbit coupling rest on a further run, with no atom moved and the spins started along c. All the others leave it out. In our tests on four compounds of Pb, formation energies lay 0.12 eV per atom below measured enthalpies on average without the coupling, and 0.03 below with it.", "The hull is built from a list of measured and predicted phases of these elements, in the same method. Most of those were relaxed by a learned potential and then loosely by DFT, which in a few left the potential's cell as it was.", "The energies of the metals with a U, and of O₂, F₂ and Cl₂, each have a shift that is fitted to measured formation enthalpies.", "A label such as O1 counts that element's sites, in the structure's order.", "The formation energy is relative to fcc Pb, V's fitted energy, black P (measured enthalpies usually start from red P or else from white P, which lies higher) and O₂'s fitted energy.", "Its gap is called direct or indirect in the zone of the magnetic cell, which is twice as large as the crystal's primitive cell and folds its bands.", "In our tests on six oxides and oxyhalides of Ti or V with one d electron, the gap in r²SCAN with a U was 0.1 to 0.7 eV too narrow in three, but about 0.8 too wide in the three whose measured gaps are only 0.1 to 0.2 eV.", "r²SCAN+U can choose the wrong magnetic order, or give one to a crystal that really has none.", "A U can give moments to a compound with one d electron that really has none, as it does the metal SrVO₃, and VO₂, whose ions really pair."], "caution": "Some of these results are doubtful; see the notes after them.", "structure": {"cell": {"a": 8.01, "b": 5.207, "c": 7.432, "beta": 94.33}, "sites": [["Pb", "2a", 0, 0, 0], ["V", "2c", 0, 0, 0.5], ["P", "4i", 0.3671, 0, 0.7145], ["O", "4i", 0.2257, 0, 0.5601], ["O", "4i", 0.3061, 0, 0.9017], ["O", "8j", 0.0265, 0.2564, 0.3102]], "relaxed_in": "r²SCAN+U (U = 1 eV on V)", "before_relaxation": {"source": "a calculated one from the Open Quantum Materials Database", "space_group": "C2/m", "cell": {"a": 7.908, "b": 5.224, "c": 7.422, "beta": 94.73}, "sites": [["Pb", "2a", 0, 0, 0], ["V", "2c", 0, 0, 0.5], ["P", "4i", 0.3718, 0, 0.7135], ["O", "4i", 0.2345, 0, 0.551], ["O", "4i", 0.3083, 0, 0.901], ["O", "8j", 0.0173, 0.2567, 0.3072]]}}, "values": {"formation_energy_eV_per_atom": -2.388, "energy_above_hull_meV_per_atom": 0, "band_gap_eV": 1.44, "gap_is_direct": false, "least_direct_gap_eV": 1.46, "density_g_per_cm3": 4.82, "volume_Å3_per_atom": 12.88, "magnetic_order": "antiferromagnetic", "kind_of_order_is_decided_in_this_method": true, "net_moment_μB_per_formula_unit": 0.0, "formation_energy_with_spin_orbit_eV_per_atom": -2.356, "band_gap_with_spin_orbit_eV": 1.44, "dimensions_of_bonding": 3, "is_polar": false, "nearest_neighbours_Å": {"P–O": 1.51, "V–O": 1.83, "Pb–O": 2.61}, "neighbours": {"Pb": "10 O (2 at 2.61, 4 at 2.66 and 4 at 3.09 Å)", "V": "6 O (2 at 1.83 and 4 at 1.97 Å) [VO₆ octahedron, angles 86 to 94°]", "P": "4 O (1 at 1.51 and 3 at 1.55 Å)", "O1": "1 P at 1.55 Å and 1 V at 1.83 Å (P–O–V 147°)", "O2": "1 P at 1.51 Å and 3 Pb (1 at 2.61 and 2 at 3.09 Å)", "O3": "1 P at 1.55 Å, 1 V at 1.97 Å (P–O–V 137°) and 1 Pb at 2.66 Å"}, "shortest_distances_of_other_pairs_Å": {"Pb–V": 3.72}, "lowest_mixture_of_other_formulas": [{"formula": "Pb(VO)3(P2O7)2", "space_group": "P2_12_12_1", "share_of_atoms": 0.694, "formation_energy_eV_per_atom": -2.434, "structure_is_from": "the Materials Project"}, {"formula": "Pb2P2O7", "space_group": "P-1", "share_of_atoms": 0.306, "formation_energy_eV_per_atom": -2.235, "structure_is_from": "the Materials Project"}], "energy_above_that_mixture_meV_per_atom": -14}, "notes_on_the_results": {"notes": ["DFT reaches this structure both by itself and after a learned potential has taken the relaxation's first steps. No distortion of lower symmetry was looked for, except any that an order of spins or orbitals brings, so the crystal may be unstable against one.", "Through its 10 O, Pb shares edges with 6 Pb, 2 V and 4 P, and corners with 2 P. Through its 6 O, V shares edges with 2 Pb, and corners with 6 P. Through its 4 O, P shares edges with 2 Pb, and corners with 1 Pb and 3 V.", "Another structure of this formula, one from the Materials Project in space group P2_12_12_1, lies 7 meV per atom above the crystal.", "The relaxed crystal is itself among the listed phases, one from OQMD.", "Occupations of the d shells' natural orbitals, out of 1 for each spin, with U = 1 eV on V: V, majority 0.99, 0.33, 0.28, 0.23, 0.21 and minority 0.30, 0.26, 0.18, 0.17, 0.10.", "The electrons with a U may settle in several states, and this is the lowest that a search found in this cell."]}, "run_times": {"relaxation_and_ground_state": ["The learned potential PET-OMat, first guess at the structure, which DFT may not use (12 atoms): 13 s on 4 vCPUs (AMD EPYC).", "r²SCAN+U single point, 15 runs: from 5 s (12 atoms, 48 k-points, light settings) to 19 s (24 atoms, 16 k-points, spin-polarised, light settings) on 4 vCPUs, summing to 3.1 min.", "r²SCAN+U single point, 2 runs (24 atoms, 24 k-points, spin-polarised, light settings): 7 to 9 s each on 16 vCPUs (AMD EPYC).", "r²SCAN+U search for the lowest filling of the orbitals, 3 runs (spin-polarised, light settings): from 15 s (12 atoms, 18 k-points) to 17 s (24 atoms, 12 k-points) on 4 vCPUs, summing to 47 s.", "r²SCAN+U relaxation, 4 runs (spin-polarised): from 11 s (12 atoms, 48 k-points, 7 steps) to 35 s (24 atoms, 128 k-points, 3 steps) on 16 vCPUs, summing to 79 s.", "r²SCAN+U single point with band energies, 3 runs (24 atoms, spin-polarised): from 9 s (24 k-points, bands at 12 k-points) to 43 s (128 k-points, bands at 146 k-points) on 16 vCPUs (AMD EPYC), summing to 79 s.", "r²SCAN+U+SOC single point with band energies (24 atoms, 24 k-points, bands at 12 k-points): 36 s on 16 vCPUs (AMD EPYC).", "Together these used 72 vCPU-minutes."]}}